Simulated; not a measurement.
{"formula": "SrAg2GeSe4", "space_group": "Pmn2_1", "property": "Bader charges", "method": {"name": "r²SCAN+rVV10, with Bader's analysis of the density", "program": "our DFT code", "known_error": "In our tests on over 100 crystals, our DFT code's and VASP's mean charges of an element differed by 0.01 e in the median, and by about 0.3 e at most, in perchlorates, where our DFT code's match a calculation with all the electrons."}, "notes": ["A Bader charge is not an oxidation state: in a salt it's usually smaller, and in an alloy it also counts how the atoms share the space.", "Our own script averages the atoms' charges, and gives any maximum of the density on a bond between two like atoms of a non-metal or metalloid to those atoms.", "The remaining notes are on the crystal's structure and ground state.", "r²SCAN+rVV10 puts Cu's and Ag's filled d levels too high, so such a compound's gap is typically 0.6 to 1.1 eV too narrow, and can close."], "caution": "The crystal's structure or ground state is in some doubt; see the notes after the results.", "structure": {"cell": {"a": 9.808, "b": 6.623, "c": 6.626}, "sites": [["Ag", "4b", 0.2506, 0.2217, 0], ["Sr", "2a", 0, 0.2536, 0.4555], ["Ge", "2a", 0, 0.6868, 1.0099], ["Se", "2a", 0, 0.3407, 0.9294], ["Se", "2a", 0, 0.7247, 0.3659], ["Se", "4b", 0.1992, 0.8352, 0.8856]], "relaxed_in": "r²SCAN+rVV10", "starting_structure": "a calculated one from the Alexandria database"}, "values": {"mean_charges_e": {"Ag": 0.3, "Sr": 1.57, "Ge": 1.07, "Se": -0.81}, "mean_basin_volumes_Å3": {"Ag": 23.6, "Sr": 21.5, "Ge": 15.2, "Se": 32.8}}, "ground_state": {"method": "r²SCAN+rVV10", "program": "our DFT code", "energy_above_hull_meV_per_atom": 62, "magnetic_order": "none"}, "notes_on_the_results": {"notes": ["The remaining notes are on the crystal's structure and ground state.", "The crystal's relaxation moved far from the starting structure.", "The crystal lies 62 meV per atom above another structure of this formula, one from OQMD in space group I222."]}, "run_times": {"this_property": ["Our DFT code, r²SCAN+rVV10 single point with Bader charges (16 atoms, 96 k-points): 23 s on 16 vCPUs (AMD EPYC)."]}}